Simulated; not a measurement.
{"formula": "Mg5CdS6", "space_group": "C2/m", "property": "point defect", "of": {"defect": "Gd on Cd's site"}, "method": {"name": "r²SCAN supercell at one k-point, searched from several starting structures in PBEsol, corrected for its size, and set against HSE06's band edges, with the 4f electrons of Gd held in the core, as many as Gd³⁺ has, but put in the valence for a final correction to the energy", "program": "VASP 6.6.1, with our DFT code for the band edges and the permittivity, and pydefect 0.10.1 for the correction", "known_error": "This sort of defect wasn't checked systematically, but donors' levels deeper than 0.1 eV were 0.4 eV from measured ones on average, and anion vacancies' 0.6 eV; any level at which the 4f shell of Gd gains or loses an electron is missing, and so is any charge that needs one; formation energies were 0.5 eV off for Schottky and Frenkel pairs, nearly all in halides, and a like calculation of neutral oxygen vacancies was 0.8 eV off. The correction for Gd's 4f electrons hasn't been checked against measurement."}, "notes": ["Charges from +1 to −1 were calculated, in a supercell of 48 atoms whose images lie 9.8 Å apart. There, at one mean-value k-point, away from Γ, VASP relaxed ten defect structures with PBEsol, and then, with r²SCAN, the best at each charge that the defect held. A relaxation stops, often at its first step in the second functional, once it is predicted to gain under 4 meV more in the first or 8 meV in the second, and that gain is counted. One that runs out of steps may have up to 50 meV left. The size correction (after Kumagai and Oba) uses a static permittivity of 16.6 to 16.9 by axis.", "The remaining notes are on the crystal's structure and ground state.", "The gap in r²SCAN is typically 20 to 30% too narrow, by our tests."], "caution": "Some of these results are doubtful; see the notes after them.", "values": {"host_band_gap_eV": 3.06, "stable_charges": [1, 0], "further_charges_may_be_stable": true, "transition_levels": [{"charges": "+1/0", "above_valence_band_eV": 3.05, "below_conduction_band_eV": 0.02, "kind": "shallow donor"}], "formation_energy_with_fermi_level_at_valence_band_top_eV": {"+1": -1.92, "0": 1.13}, "formation_energy_with_fermi_level_in_mid_gap_eV": -0.39, "growth_for_these_energies": {"favours_the_defect": "most", "chemical_potentials_from_elements_at_0_K_eV": {"Gd": -3.46, "Cd": 0.0}, "in_equilibrium_with": ["the phases into which the crystal would decompose, in its place", "elemental Cd", "solid CdS from the Materials Project", "solid Gd₂S₃ from the Materials Project"]}}, "structure": {"cell": {"a": 6.436, "b": 11.143, "c": 6.434, "beta": 109.52}, "sites": [["Mg", "2a", 0, 0, 0], ["Mg", "4g", 0, 0.3349, 0], ["Mg", "4h", 0, 0.1674, 0.5], ["Cd", "2d", 0, 0.5, 0.5], ["S", "4i", 0.244, 0, 0.7561], ["S", "8j", 0.2448, 0.1704, 0.2466]], "relaxed_in": "r²SCAN", "starting_structure": "a calculated one from the Alexandria database"}, "ground_state": {"method": "r²SCAN", "program": "our DFT code", "energy_above_hull_meV_per_atom": 26, "magnetic_order": "none"}, "notes_on_the_results": {"notes": ["Aligned by the mean electrostatic potential, HSE06's valence-band top lies 0.42 eV below r²SCAN's, and its conduction-band bottom 0.03 eV above r²SCAN's, whose gap is 2.62 eV with the supercell's settings. Unless it is said below, a deep level stays put while those edges move, so its depth changes by that edge's shift.", "The level (+1/0) is shallow: no deeper state of its electron was found by a search that began in PBEsol, and a hydrogen-like model with a calculated band mass of 0.37 free-electron masses binds it by roughly 0.018 eV.", "At a charge of +1, it has 6 S at 2.71 Å, where Cd had 6 S at 2.68 Å.", "These energies put the crystal 26 meV per atom above its competing phases of other formulas, which is within the functional's error, so it is taken as level with them, which narrows the chemical potentials' range or fixes them.", "The 4f electrons of Gd are held in the core, so any band edge, level or trapping that they would bring is left out. But the competing phases have those electrons in the valence. So VASP repeated the finished supercell that way at a charge of +1, with the atoms held and seven more unpaired electrons, and likewise the ferromagnetic metal. That moved the formation energy by +0.18 eV at +1, which the energies here include. The change at +1 is taken to hold at a charge of 0 too, where Gd's own state is much the same. At a charge of −1 the extra electrons spread widely from each of the search's usual starting structures that settled in PBEsol, whose conduction band lies too low. So four distorted starting structures were relaxed again at a k-point where that band lies 0.33 eV higher. None gave a settled structure with those electrons localised in the gap. A DX centre isn't ruled out.", "With the Fermi level less than 1.92 eV above the valence-band top its energy is below zero, so it would form until it had pushed the Fermi level back.", "Only the nearest neighbours are listed, so longer bonds may be left out. HSE06 often makes so wide a gap too narrow, by a few tenths of an eV or, in the widest, by over 2 eV, so levels may lie further from one edge or both than is given, and one just inside the true gap may be missed. The edges' error also passes into the formation energies of charged states, and of those with a shallow or localised carrier."]}, "run_times": {"this_property": ["Our DFT code, r²SCAN single point (12 atoms, 36 k-points): 10 s on 4 vCPUs (AMD EPYC).", "Our DFT code, HSE06 single point with band energies (12 atoms, 36 k-points, bands at 3 k-points): 44 s on 16 vCPUs (AMD EPYC).", "Our DFT code, r²SCAN single point with band energies (12 atoms, 100 k-points, bands at 4 k-points): 17 s on 4 vCPUs (AMD EPYC).", "Our DFT code, r²SCAN DFPT Γ-point phonons, permittivity and Born charges with their ground state (12 atoms, 80 k-points, further k-points of its own for the field's response): 46 s on 16 vCPUs (AMD EPYC).", "pydefect, finite-size charge corrections, 11 runs: 2 to 3 s each on 4 vCPUs (AMD EPYC), summing to 29 s.", "Its runs, timed or not, include those on the perfect crystal, and any on an element, but not those behind its hull of competing phases."]}}